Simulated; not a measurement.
{"formula": "KMnF3", "space_group": "Pm-3m", "property": "altermagnetism and spin splitting", "method": {"name": "r²SCAN+U (U = 1.7 eV on Mn)", "program": "dft", "known_error": "Its classing of a given order agreed with a second analysis for all 137 antiferromagnets in our tests, so it is as sure as the calculated order and structure."}, "notes": ["In the calculated order, spins are opposed in all of the Mn–Mn pairs at 4.20 Å and in none at 5.93 Å. The real crystal's pattern can be another.", "The remaining notes are on the crystal's structure and ground state.", "In our tests on five chlorides and bromides, the gap in r²SCAN with a U was up to 1.5 eV too narrow. We have tested no fluoride, whose gap may be several eV too narrow.", "r²SCAN+U can choose the wrong magnetic order, or give one to a crystal that really has none."], "structure": {"cell": {"a": 4.197}, "sites": [["K", "1a", 0, 0, 0], ["Mn", "1b", 0.5, 0.5, 0.5], ["F", "3c", 0, 0.5, 0.5]], "relaxed_in": "r²SCAN+U (U = 1.7 eV on Mn)", "starting_structure": "a measured one from the Crystallography Open Database"}, "values": {"is_altermagnet": false, "largest_spin_moment_within_a_sphere_μB": 4.23}, "measured": ["Measured: ordered moment 5.1 μB (perovskite, for Mn, neutron diffraction).", "Measured: ordered moment 5 μB (perovskite, for Mn)."], "ground_state": {"method": "r²SCAN+U", "program": "dft", "energy_above_hull_meV_per_atom": 0, "magnetic_order": "antiferromagnetic"}, "notes_on_the_results": {"notes": ["It isn't an altermagnet, since a translation takes one spin's atoms to the other's, which makes the two spins' bands the same at every k-point. None of the orders that were searched is one."]}}